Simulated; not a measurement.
{"material": "amorphous SiO₂/largely crystalline HfO₂ with an oxide layer of 75% Lu and 25% Ca", "family": "dipole layers between amorphous silica and largely crystalline hafnia", "design": {"dopant": "Ca", "codopant": "Lu", "share": 75}, "added_cations_1e14_per_cm2": {"Ca": 1.81, "Lu": 5.44}, "method": "Learned potentials made this structure. NEP89 quenched the two films, and PET-MAD relaxed them, and then, with every mass set to 25 u, melted the middle of the stack at 5000 K, held it at 3200 K for 4.5 ps, cooled it to 1400 K in 9 ps and then to 100 K, and relaxed it. r²SCAN at 500 eV (PAW, Γ point, dipole correction) then relaxed it for up to 12 steps, towards 0.12 eV/Å. Atoms tagged 0 stayed where the potentials put them, and those tagged 2 moved as one body. The undoped stacks' and crystalline oxides' values were calculated beforehand in the DFT code, with the same PAW files. A threshold shift is the vacuum step of a blank, which is the same stack with a layer of HfO₂, less this stack's.", "check_against_measurements": "This method missed its check: for six elements, differences between mean shifts were 0.32 V off, where 0.25 was allowed and predicting no change gives 0.44. That supports a large change's direction, and not its size. The other quantities are unchecked. No measured shift was compared for Ca. No measured shift was compared for Lu.", "limits": "There is no silicon channel, gate metal or fixed charge, and the layer was put at the interface by hand. The potentials have no explicit long-range electrostatics. PET-MAD's energies favour large dipoles more than r²SCAN's do, so it probably exaggerates differences between layers. The slab's free faces can set its gap. The melt's height is fixed by an assumed volume for each oxide, which the added thickness mostly repeats.", "note": "This is one small glass. Its step scatters from glass to glass by 0.6 to 1.2 V, depending on the layer, so only the mean of many is a prediction. A state's shares are as the DFT code divides it among the atoms, and another division would give other shares.", "zero_of_the_shifts": "The blank only adds HfO₂ to HfO₂, which should shift nothing, yet its vacuum step lies 0.26 ± 0.05 V from that of the stack with no layer, for an unknown cause. So the zero of these shifts is unsure by about that much, and those from the blank were mostly more negative than the measured ones.", "threshold_shift_of_all_cells_V": {"mean": -0.442, "standard_error": 0.078, "cells": 128, "mean_from_the_stack_with_no_layer": -0.178}, "r2SCAN": {"vacuum_step_hafnia_less_silica_eV": -1.518, "slab_gap_eV": 3.44, "highest_filled_state_shares": {"Si": 0.0, "O": 0.88, "Hf": 0.0, "Lu": 0.11, "Ca": 0.0}, "lowest_empty_state_shares": {"Si": 0.0, "O": 0.39, "Hf": 0.61, "Lu": 0.0, "Ca": 0.0}, "threshold_shift_V": -0.176, "largest_force_left_eV_per_angstrom": 0.081, "dopants": {"Ca": {"effective_coordination_number": 4.07, "oxygen_bond_angstrom": 2.29, "share_of_its_oxygens_on_Si": 0.67, "share_of_its_oxygens_on_Hf": 0.33}, "Lu": {"effective_coordination_number": 5.09, "oxygen_bond_angstrom": 2.191, "share_of_its_oxygens_on_Si": 0.54, "share_of_its_oxygens_on_Hf": 0.58}}, "Si_O_Si_bridges": 40, "oxygens_on_one_Si": 16, "O_O_bonds": 0}, "structure_from_the_learned_potentials": {"cell_angstrom": [10.5, 10.5, 29.0], "elements": "Si O O O O O Si O O O O O Si Si O Si O O O Si O O O Si O Si Si Si O O Si Si O Si Si Si O O O Si Si O Si O O Si O O O O O Si O Si O O O O Si O Si O Si O O O O O O O O O O O O O O O Hf Hf O O O O O Hf Hf Hf Hf O O O O O O O Hf O Hf Hf O Hf O Hf Hf O O O O O Hf O O O O O O Hf O O O Hf O O Hf Hf O Hf O O Hf O Hf Hf O Hf O O O O O O Hf Hf O O Lu Lu O O Lu O O O O O Lu Lu O O Ca Lu Ca", "tags": "1101111100111111100001001000011101100010000010000010101010100010111001111112221212212121112122112122222122211121121221121211111222122122111222111111111111111111111", "positions_angstrom": [[9.103, 3.863, 12.649], [2.363, 5.2, 12.983], [5.498, 1.942, 7.789], [6.056, 6.346, 10.917], [5.969, 1.706, 11.776], [3.706, 7.354, 10.228], [2.436, 6.651, 9.474], [0.159, 6.549, 12.422], [8.62, 5.064, 6.689], [3.021, 6.167, 7.996], [6.325, 0.803, 14.121], [8.52, 2.292, 12.682], [5.272, 7.74, 10.614], [10.008, 1.121, 16.579], [3.438, 3.238, 14.521], [0.446, 7.208, 16.5], [6.095, 3.846, 10.369], [2.45, 4.68, 5.786], [6.457, 4.384, 8.018], [3.416, 8.642, 6.25], [3.221, 0.674, 7.429], [8.038, 5.636, 9.373], [1.993, 8.897, 7.046], [6.089, 3.212, 6.967], [8.308, 7.306, 13.427], [8.752, 9.887, 7.311], [2.376, 6.126, 6.481], [6.188, 8.374, 7.801], [5.011, 3.895, 5.963], [4.117, 1.894, 9.94], [1.098, 5.328, 11.962], [5.073, 2.775, 10.962], [9.232, 0.253, 6.012], [7.063, 5.138, 10.594], [9.922, 7.579, 13.454], [0.744, 7.982, 7.573], [3.233, 3.182, 7.782], [9.786, 8.64, 7.484], [1.17, 7.628, 9.11], [7.53, 5.58, 7.805], [8.826, 3.444, 6.59], [0.48, 1.343, 7.629], [0.002, 1.269, 6.07], [3.533, 9.895, 5.22], [1.784, 5.549, 10.485], [3.462, 3.5, 6.182], [7.404, 2.807, 6.119], [4.726, 8.61, 7.184], [8.807, 0.345, 8.631], [3.287, 2.171, 5.276], [6.52, 3.628, 18.014], [3.953, 1.818, 8.331], [1.641, 0.214, 18.319], [2.821, 0.724, 5.823], [7.425, 9.278, 15.885], [9.991, 2.781, 5.663], [9.139, 4.341, 14.163], [9.069, 2.975, 8.132], [3.704, 4.315, 13.414], [6.768, 6.92, 7.383], [9.789, 1.638, 8.69], [0.836, 6.633, 6.643], [7.158, 1.237, 12.792], [7.237, 9.408, 7.137], [5.269, 8.522, 12.007], [10.279, 1.602, 10.213], [0.087, 4.012, 11.969], [3.229, 7.18, 5.569], [1.272, 0.677, 5.309], [4.036, 3.427, 12.013], [0.682, 2.251, 16.921], [6.028, 8.511, 9.403], [9.203, 5.529, 19.981], [9.79, 7.549, 17.682], [8.919, 1.904, 20.078], [10.09, 5.417, 23.731], [2.033, 5.423, 23.77], [7.601, 3.675, 21.962], [2.254, 2.172, 18.44], [0.885, 0.168, 23.351], [5.324, 8.346, 14.769], [10.127, 3.667, 21.774], [2.034, 8.916, 23.77], [3.733, 3.626, 17.968], [4.835, 5.429, 23.712], [0.017, 0.15, 19.699], [3.465, 8.922, 22.236], [10.238, 3.57, 19.774], [2.733, 5.481, 18.191], [3.798, 8.882, 20.13], [4.836, 1.928, 23.714], [1.624, 8.325, 16.644], [10.127, 7.169, 21.774], [4.876, 7.174, 21.753], [1.015, 5.668, 16.674], [6.233, 1.902, 19.837], [8.718, 5.425, 22.258], [1.578, 6.844, 19.044], [8.718, 1.925, 22.258], [0.885, 7.17, 23.352], [7.603, 7.177, 21.962], [6.126, 0.177, 23.346], [4.835, 8.926, 23.71], [2.56, 8.845, 18.454], [0.887, 3.668, 23.353], [2.347, 0.169, 21.952], [4.875, 3.672, 21.757], [6.331, 8.99, 19.709], [3.351, 0.005, 15.09], [3.684, 5.324, 20.034], [6.128, 3.676, 23.345], [1.377, 4.06, 18.827], [6.224, 5.344, 19.87], [7.275, 5.427, 23.775], [3.672, 1.883, 19.964], [2.35, 3.672, 21.955], [10.09, 8.925, 23.73], [1.573, 9.786, 14.523], [10.454, 0.022, 15.548], [2.037, 1.918, 23.77], [9.05, 8.99, 20.014], [6.128, 7.176, 23.342], [1.079, 8.988, 19.97], [10.308, 7.306, 15.024], [5.31, 7.216, 19.597], [7.676, 5.299, 18.34], [8.715, 2.072, 16.272], [3.466, 1.921, 22.238], [7.278, 1.928, 23.78], [7.599, 0.178, 21.964], [5.073, 3.617, 19.582], [7.275, 8.928, 23.776], [3.466, 5.424, 22.238], [5.198, 0.097, 19.551], [2.347, 7.172, 21.951], [8.717, 8.927, 22.256], [9.386, 0.377, 17.974], [0.957, 1.937, 20.004], [2.237, 8.156, 13.721], [4.874, 0.175, 21.757], [10.095, 1.919, 23.726], [10.126, 0.165, 21.771], [10.305, 7.386, 19.706], [7.692, 1.976, 18.326], [10.25, 9.113, 13.083], [4.869, 5.415, 13.693], [10.131, 0.567, 12.05], [4.074, 7.434, 13.444], [7.973, 10.432, 12.32], [8.195, 5.374, 16.429], [5.307, 10.14, 15.986], [7.965, 4.76, 11.892], [6.853, 7.107, 18.162], [1.488, 0.675, 13.065], [6.571, 0.382, 17.836], [3.977, 7.132, 18.041], [9.867, 4.081, 16.149], [7.869, 8.984, 17.882], [4.142, 10.084, 17.874], [9.08, 3.686, 18.198], [7.187, 5.639, 14.486], [7.145, 9.027, 13.827], [3.644, 1.385, 13.408]]}, "structure_after_r2SCAN": {"cell_angstrom": [10.5, 10.5, 29.0], "elements": "Si O O O O O Si O O O O O Si Si O Si O O O Si O O O Si O Si Si Si O O Si Si O Si Si Si O O O Si Si O Si O O Si O O O O O Si O Si O O O O Si O Si O Si O O O O O O O O O O O O O O O Hf Hf O O O O O Hf Hf Hf Hf O O O O O O O Hf O Hf Hf O Hf O Hf Hf O O O O O Hf O O O O O O Hf O O O Hf O O Hf Hf O Hf O O Hf O Hf Hf O Hf O O O O O O Hf Hf O O Lu Lu O O Lu O O O O O Lu Lu O O Ca Lu Ca", "tags": "1101111100111111100001001000011101100010000010000010101010100010111001111112221212212121112122112122222122211121121221121211111222122122111222111111111111111111111", "positions_angstrom": [[9.071, 3.932, 12.598], [2.312, 5.251, 12.952], [5.498, 1.942, 7.789], [6.007, 6.363, 10.879], [5.914, 1.767, 11.754], [3.677, 7.384, 10.23], [2.428, 6.66, 9.463], [0.118, 6.59, 12.328], [8.62, 5.064, 6.689], [3.021, 6.167, 7.996], [6.25, 0.907, 14.079], [8.457, 2.383, 12.662], [5.246, 7.767, 10.596], [9.92, 1.323, 16.398], [3.425, 3.27, 14.436], [0.359, 7.398, 16.378], [6.091, 3.869, 10.327], [2.45, 4.68, 5.786], [6.457, 4.384, 8.018], [3.416, 8.642, 6.25], [3.221, 0.674, 7.429], [8.036, 5.658, 9.364], [1.993, 8.897, 7.046], [6.089, 3.212, 6.967], [8.252, 7.374, 13.288], [8.752, 9.887, 7.311], [2.376, 6.126, 6.481], [6.188, 8.374, 7.801], [5.011, 3.895, 5.963], [4.096, 1.901, 9.936], [1.064, 5.36, 11.908], [5.041, 2.833, 10.92], [9.232, 0.253, 6.012], [7.031, 5.175, 10.56], [9.866, 7.644, 13.323], [0.744, 7.982, 7.573], [3.233, 3.182, 7.782], [9.786, 8.64, 7.484], [1.166, 7.64, 9.11], [7.53, 5.58, 7.805], [8.826, 3.444, 6.59], [0.48, 1.343, 7.629], [0.002, 1.269, 6.07], [3.533, 9.895, 5.22], [1.771, 5.537, 10.439], [3.462, 3.5, 6.182], [7.404, 2.807, 6.119], [4.726, 8.61, 7.184], [8.807, 0.345, 8.631], [3.287, 2.171, 5.276], [6.452, 3.845, 17.873], [3.953, 1.818, 8.331], [1.58, 0.43, 18.176], [2.821, 0.724, 5.823], [7.377, 9.406, 15.769], [9.991, 2.781, 5.663], [9.126, 4.468, 14.086], [9.069, 2.975, 8.132], [3.668, 4.373, 13.352], [6.768, 6.92, 7.383], [9.789, 1.638, 8.69], [0.836, 6.633, 6.643], [7.11, 1.325, 12.766], [7.237, 9.408, 7.137], [5.26, 8.572, 11.976], [10.27, 1.648, 10.207], [0.053, 4.043, 11.918], [3.229, 7.18, 5.569], [1.272, 0.677, 5.309], [4.0, 3.529, 11.929], [0.595, 2.447, 16.783], [6.019, 8.532, 9.396], [9.136, 5.744, 19.839], [9.699, 7.71, 17.552], [8.861, 2.103, 19.916], [10.024, 5.637, 23.576], [1.967, 5.643, 23.615], [7.535, 3.894, 21.807], [2.193, 2.384, 18.289], [0.819, 0.387, 23.196], [5.254, 8.429, 14.705], [10.061, 3.886, 21.619], [1.968, 9.136, 23.616], [3.67, 3.845, 17.816], [4.768, 5.649, 23.557], [-0.047, 0.371, 19.54], [3.399, 9.141, 22.081], [10.179, 3.778, 19.627], [2.665, 5.694, 18.036], [3.725, 9.099, 19.979], [4.77, 2.148, 23.559], [1.481, 8.578, 16.506], [10.061, 7.388, 21.619], [4.81, 7.393, 21.599], [0.99, 5.885, 16.549], [6.173, 2.123, 19.69], [8.652, 5.644, 22.103], [1.513, 7.066, 18.893], [8.651, 2.144, 22.103], [0.819, 7.389, 23.198], [7.537, 7.396, 21.808], [6.06, 0.397, 23.191], [4.768, 9.146, 23.555], [2.49, 9.069, 18.318], [0.82, 3.888, 23.198], [2.281, 0.389, 21.798], [4.809, 3.892, 21.603], [6.258, 9.196, 19.578], [3.3, 0.093, 14.991], [3.618, 5.556, 19.88], [6.061, 3.895, 23.19], [1.314, 4.276, 18.676], [6.157, 5.556, 19.735], [7.208, 5.646, 23.62], [3.609, 2.106, 19.819], [2.283, 3.892, 21.801], [10.024, 9.145, 23.575], [1.536, 9.867, 14.457], [10.361, 0.292, 15.29], [1.97, 2.138, 23.615], [8.99, 9.203, 19.859], [6.061, 7.396, 23.188], [1.01, 9.204, 19.819], [10.221, 7.424, 14.906], [5.228, 7.422, 19.445], [7.609, 5.518, 18.203], [8.625, 2.287, 16.134], [3.4, 2.141, 22.084], [7.211, 2.148, 23.625], [7.533, 0.398, 21.809], [5.009, 3.833, 19.427], [7.208, 9.148, 23.621], [3.399, 5.644, 22.083], [5.139, 0.315, 19.412], [2.28, 7.391, 21.796], [8.651, 9.147, 22.102], [9.343, 0.558, 17.792], [0.897, 2.151, 19.847], [2.164, 8.22, 13.671], [4.808, 0.394, 21.602], [10.028, 2.138, 23.572], [10.059, 0.385, 21.616], [10.249, 7.597, 19.569], [7.624, 2.191, 18.172], [10.207, 9.165, 12.946], [4.822, 5.478, 13.647], [10.099, 0.635, 12.048], [4.006, 7.499, 13.4], [7.914, 10.524, 12.286], [8.132, 5.556, 16.3], [5.264, 10.262, 15.874], [7.92, 4.825, 11.868], [6.758, 7.311, 18.02], [1.502, 0.714, 12.947], [6.524, 0.572, 17.708], [3.897, 7.358, 17.877], [9.837, 4.289, 16.058], [7.804, 9.181, 17.776], [4.069, 10.318, 17.748], [9.006, 3.894, 18.07], [7.118, 5.705, 14.356], [7.074, 9.079, 13.721], [3.618, 1.428, 13.281]]}, "run_times": ["melt and quench of 2 cells with the learned potential PET-MAD, 64 runs (163 atoms): 2,431 to 6,362 s each on 4 vCPUs (AMD EPYC, Intel Xeon).", "r²SCAN relaxation, 128 runs (163 atoms): 152 to 1,458 s each on 16 vCPUs (AMD EPYC, Intel Xeon).", "HSE06 single point, 4 runs (163 atoms): 861 to 1,273 s each on 16 vCPUs (AMD EPYC, Intel Xeon)."]}